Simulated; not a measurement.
{"formula": "Ce2(CN2)NCl", "space_group": "Cmmm", "property": "a calculation that gave no result", "of": {"calculation": "the dielectric response"}, "method": {"name": "the dielectric response, for the crystal as relaxed in r²SCAN", "program": "dft"}, "notes": ["Perturbation theory here doesn't take r²SCAN with spin. So this calculation moves atoms for the vibrations and the Born charges, and takes the electronic permittivity from HSE06, or failing that from PBEsol. It also repeats the whole in PBEsol, for comparison.", "The remaining notes are on the crystal's structure and ground state.", "r²SCAN leaves the 4f electron of trivalent Ce at the Fermi level, which can make an insulator a metal. A partly filled 4f shell has several states in r²SCAN, and a calculation can end in one that is up to 0.1 eV per atom above the lowest.", "Beside the open 4f shell of trivalent Ce, Eu or Yb, the gap in r²SCAN usually opens at the 4f levels, and was 4 to 8 times too narrow in our tests on five oxides.", "r²SCAN can choose the wrong magnetic order, or give one to a crystal that really has none."], "caution": "The crystal's structure or ground state is in some doubt; see the notes after the results.", "structure": {"cell": {"a": 9.445, "b": 13.356, "c": 3.887}, "sites": [["Ce", "4g", 0.2101, 0, 0], ["Ce", "4j", 0, 0.3649, 0.5], ["C", "4e", 0.25, 0.25, 0], ["N", "4h", 0.3438, 0, 0.5], ["N", "8p", 0.173, 0.3238, 0], ["Cl", "4j", 0, 0.1232, 0.5]], "relaxed_in": "r²SCAN", "starting_structure": "a measured one from the Crystallography Open Database"}, "ground_state": {"method": "r²SCAN", "program": "dft", "energy_above_hull_meV_per_atom": 0, "magnetic_order": "ferromagnetic", "kind_of_order_is_decided_in_this_method": false}, "notes_on_the_results": {"notes": ["The electrons, or their response, did not reach self-consistency.", "The remaining notes are on the crystal's structure and ground state.", "The magnetic order is undecided, since an order that lay near or below parallel spins in rougher runs has no final run on this structure.", "A distortion to a lower symmetry shifts atoms by up to 0.02 Å, which is averaged out in the structure that is given."]}, "run_times": {"this_calculation": ["r²SCAN+U single point, 4 runs (spin-polarised): from 89 s (14 atoms, 150 k-points) to 7.8 min (28 atoms, 3×3×3 k-mesh) on 16 vCPUs (AMD EPYC), summing to 18 min.", "r²SCAN+U search for the lowest filling of the orbitals (28 atoms, 6 k-points, spin-polarised, light settings): 14 min on 4 vCPUs (AMD EPYC).", "r²SCAN+U relaxation, 2 runs (28 atoms, spin-polarised): 14 min (100 k-points, 2 steps) and 18 min (48 k-points, 9 steps) on 16 vCPUs (AMD EPYC).", "r²SCAN+U single point with band energies, 2 runs (14 atoms, 150 k-points, spin-polarised): 98 s (bands at 10 k-points) and 2.0 min (bands at 157 k-points) on 16 vCPUs (AMD EPYC).", "r²SCAN+U finite-difference Γ-point phonons with their ground state, with its SCF unconverged, 2 runs (14 atoms, 100 k-points, spin-polarised): 4.0 to 6.0 min each on 16 vCPUs (AMD EPYC).", "Together these used 18 vCPU-hours."]}}